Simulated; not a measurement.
{"formula": "HfCoSb", "space_group": "F-43m", "property": "point defect", "of": {"defect": "Se on Sb's site"}, "method": {"name": "HSE06 supercell at one k-point, with the atoms held where r²SCAN left them after a search in PBEsol, and corrected for its size", "program": "VASP 6.6.1, with our DFT code for the band gap and the permittivities, and pydefect 0.10.1 for the correction"}, "notes": ["Charges from +1 to −1 were calculated, in a supercell of 48 atoms whose images lie 10.4 Å apart. There, at one mean-value k-point, away from Γ, VASP relaxed ten defect structures with PBEsol, and then, with r²SCAN, the best at each charge that the defect held. A relaxation stops, often at its first step in the second functional, once it is predicted to gain under 4 meV more in the first or 8 meV in the second, and that gain is counted. One that runs out of steps may have up to 50 meV left. The size correction (after Kumagai and Oba) uses a static permittivity of 24.", "Only the nearest neighbours are listed, so longer bonds may be left out.", "HSE06 may make the gap of a non-magnetic compound of Co far too wide, as it does pyrite's by over 1 eV, so levels may lie nearer one edge or both than is given.", "The remaining notes are on the crystal's structure and ground state.", "The gap in r²SCAN is typically 20 to 30% too narrow, by our tests."], "caution": "Some of these results are doubtful; see the notes after them.", "structure": {"cell": {"a": 6.028}, "sites": [["Hf", "4a", 0, 0, 0], ["Co", "4c", 0.25, 0.25, 0.25], ["Sb", "4b", 0.5, 0.5, 0.5]], "relaxed_in": "r²SCAN", "starting_structure": "a calculated one from the Open Quantum Materials Database"}, "values": {"host_band_gap_eV": 1.48}, "ground_state": {"method": "r²SCAN", "program": "our DFT code", "energy_above_hull_meV_per_atom": 0, "magnetic_order": "none"}, "notes_on_the_results": {"notes": ["VASP then ran HSE06 on two of the defect's structures and on the perfect cell, with the atoms held. Those are the states that were stable in r²SCAN or might become so, and the hybrid hasn't tested any other charge. The valence-band top is the perfect cell's highest level, moved by r²SCAN's step from its k-point to the true top, and the gap of 1.5 eV is HSE06's by our DFT code. These values leave out spin–orbit coupling, which narrows the ground state's gap by 0.03 eV.", "In a hybrid, at least one of this crystal's defects came out stable throughout the gap with its spin spread over many atoms. So the host's own atoms probably take moments in any cell that has spin, which then lies far too low beside those that were run without it. No charge or level here is settled.", "As the Fermi level rises through the gap, the defect's charge seems to go from +1 to 0. (+1/0) came out shallow: no deeper state of its electron was found, and a hydrogen-like model with a calculated band mass of 1.5 free-electron masses binds it by roughly 0.034 eV. No negative state was found to be stable in the gap.", "Counting from the valence-band top, the study from r²SCAN's energies, in the same gap, has (+1/0) shallow, about 0.034 eV from the conduction-band bottom by a hydrogen-like model.", "At a charge of +1, it has 4 Co at 2.55 Å and 6 Hf at 3.00 Å, where Sb had 4 Co at 2.61 Å and 6 Hf at 3.01 Å.", "In HSE06 some of the charge is in a band at a charge of 0, so that state is left out.", "This method can miss carriers that trap themselves on low-spin Co in its oxides, so it may miss one on Co here, and a shallow level may in truth be deep. At a charge of −1 the extra electrons spread widely from each of the search's usual starting structures that settled in PBEsol, whose conduction band lies too low. So four distorted starting structures were relaxed again at a k-point where that band lies 0.32 eV higher. None gave a settled structure with those electrons localised in the gap. A DX centre isn't ruled out.", "These further numbers aren't settled. A state at a charge of 0 isn't counted, since some of the charge is in a band. If it is counted, then by HSE06's own states, at +1 and 0, (+1/0) lies 0.00 eV below the conduction-band bottom. The energy of so spread an electron depends on the cell. At its one k-point, the perfect crystal's lowest empty level lies 0.35 eV above the conduction-band bottom, and the electron gains up to 0.15 eV by exchange with itself."], "on_the_method": {"known_error": "Twenty donors' levels were 0.13 eV from measured ones on average, but the eight deeper than 0.1 eV were 0.3 off and the worst 1.2."}}, "run_times": {"this_property": ["Our DFT code, r²SCAN single point (3 atoms, 6×6×6 k-mesh): 4 s on 4 vCPUs (Intel Xeon).", "Our DFT code, HSE06 single point with band energies (3 atoms, 7×7×7 k-mesh, bands at 4 k-points): 31 s on 16 vCPUs (Intel Xeon).", "Our DFT code, r²SCAN single point with band energies (3 atoms, 7×7×7 k-mesh, bands at 4 k-points): 3 s on 4 vCPUs (Intel Xeon).", "Our DFT code, r²SCAN DFPT Γ-point phonons, permittivity and Born charges with their ground state (3 atoms, 7×7×7 k-mesh, further k-points of its own for the field's response): 13 s on 4 vCPUs (AMD EPYC).", "pydefect, finite-size charge corrections, 10 runs: 1 to 4 s each on 4 vCPUs, summing to 24 s.", "Its runs, timed or not, include those on the perfect crystal, and the semilocal search for the defect's structures."]}}